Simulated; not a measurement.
{"material": "amorphous Ta₅₄Hf₃₈Al₈ oxide", "family": "amorphous high-κ oxides", "design": {"base": "Ta", "second": "Al", "second_percent": 8, "third": "Hf", "third_percent": 38, "fourth": null, "fourth_percent": 0, "nitrogen": 0}, "nominal_atomic_percent": {"Al": 2.48, "Hf": 11.76, "O": 69.04, "Ta": 16.72}, "method": "One cell of this glass, which learned potentials quenched from the melt and DFT then relaxed. One cell's values scatter about the glass's. Springs kept the hot anions from pairing. So fast a quench leaves more disorder than a real glass has, and the composition may really crystallise or unmix. VASP then calculated the cells in r²SCAN+rVV10 at one k-point, without spin. A cell counts as relaxed if no force is over 0.15 eV/Å. A learned potential proposes how the ions follow a strain or a field, and directions in which it slides are pinned. That can leave one cell's modulus a fifth too high. The moduli are Voigt's averages, an upper bound. Neighbours are counted within 1.32 times the cation's usual distance to its three nearest anions, and their means are over the cations. The mean bond length averages each kind of bond's median. The formation energy is from the elements' crystals and molecules, whose runs had their own cutoff and k-meshes, with no correction. The electrons' responses are plain r²SCAN's. The spectrum is of independent electrons on a finer mesh, with the empty bands raised by HSE06's shift. Tauc's line is fitted where α is 30,000 to 200,000 per cm, and no gap is given where it ends well below the cells' lowest transitions. The index is at 633 nm, from ε∞ in a finite field, with that spectrum's dispersion.", "check_against_measurements": {"summary": "Against measurements on dense films and bulk glasses of oxides and oxynitrides, this method's mean error, and its root-mean-square error in a change, were: density 1% low and 5% (45 cases); Young's modulus 18% low and 21% (29 cases); index 1% high and 3% (34 cases); dielectric constant κ 3% low and 37% (76 cases); Tauc gap 13% low and 23% (31 cases, and 1 with no value). Over amorphous materials of all sorts, they were 1% high and 2% for 50 bond lengths, and 1% high and 13% for 53 coordination numbers. No formation energy or thermal conductivity was compared.", "properties": {"density": {"bar": "met", "least_change_taken_as_resolved": "12%"}, "Young's modulus": {"bar": "missed, with an error in a change of 21% (23% among films), against a bar of 11% and 64% for predicting no change", "least_change_taken_as_resolved": "26%"}, "refractive index": {"bar": "missed, with an error in a change of 4.1% among films, against a bar of 3.5% and 19% for predicting no change", "least_change_taken_as_resolved": "7%"}, "dielectric constant κ": {"bar": "missed, with an error in a change of 37% (45% among films), against a bar of 15% and 90% for predicting no change", "least_change_taken_as_resolved": "57%"}, "Tauc gap": {"bar": "missed, with an error in a change of 23%, against a bar of 9% and 39% for predicting no change", "least_change_taken_as_resolved": "26%"}, "mean bond length": {"bar": "missed, with an error in a change of 2.7% among films, against a bar of 2% and 22% for predicting no change", "least_change_taken_as_resolved": "4%"}, "mean coordination number": {"bar": "missed, with an error in a change of 13% (15% among films), against a bar of 10% and 69% for predicting no change", "least_change_taken_as_resolved": "17%"}}}, "atoms_in_the_cell": {"Al": 3, "Hf": 11, "O": 69, "Ta": 17}, "density_g_per_cm3": 7.705, "youngs_modulus_gpa": 116.367, "mean_coordination": 5.903, "mean_bond_length_angstrom": 2.02, "formation_energy_ev_per_atom": -3.28, "bulk_modulus_gpa": 90.124, "shear_modulus_gpa": 45.286, "failures": [], "structure_from_the_learned_potential": {"cubic_cell_side_angstrom": 11.112, "positions_angstrom": {"Al": [[0.368, 4.876, 0.717], [6.759, 3.514, 10.078], [5.813, 6.218, 3.027]], "Hf": [[3.618, 4.335, 4.709], [8.701, 9.726, 6.801], [5.815, 8.494, 7.973], [8.443, 8.186, 2.52], [3.461, 6.001, 8.206], [6.034, 9.394, 4.673], [8.834, 9.257, 10.123], [0.611, 10.614, 9.286], [5.874, 2.884, 2.296], [1.066, 0.3, 6.11], [1.51, 1.54, 0.978]], "O": [[4.982, 9.737, 0.146], [2.897, 0.405, 2.122], [1.433, 8.675, 9.989], [0.246, 1.02, 7.926], [2.77, 8.978, 0.961], [9.87, 11.095, 10.142], [10.663, 2.11, 0.407], [9.978, 7.444, 3.594], [0.925, 6.544, 0.823], [5.009, 10.279, 8.63], [5.753, 1.548, 7.182], [1.805, 6.744, 7.671], [7.97, 2.304, 9.976], [8.088, 3.099, 1.52], [7.797, 10.636, 5.142], [7.684, 4.982, 10.341], [0.969, 10.888, 0.237], [10.505, 6.476, 8.042], [5.214, 6.631, 7.223], [3.76, 4.648, 6.685], [8.483, 6.246, 1.665], [8.388, 0.467, 1.626], [9.413, 4.162, 4.244], [10.115, 8.73, 0.656], [2.671, 10.886, 9.347], [6.988, 9.944, 2.809], [7.495, 10.853, 10.612], [1.094, 7.872, 5.441], [5.365, 0.265, 5.153], [1.607, 4.233, 4.478], [3.827, 7.992, 8.989], [8.834, 0.471, 7.642], [1.275, 9.75, 7.351], [6.382, 3.993, 5.705], [7.648, 9.208, 8.512], [6.826, 7.57, 3.635], [7.015, 8.569, 6.262], [6.764, 4.674, 3.055], [5.588, 3.451, 0.242], [1.116, 2.149, 2.861], [4.878, 2.755, 4.254], [8.825, 7.134, 9.996], [9.584, 3.585, 8.141], [4.023, 3.817, 2.123], [3.445, 5.01, 9.925], [6.125, 7.236, 9.624], [7.091, 1.671, 3.619], [5.853, 3.96, 8.634], [4.639, 9.342, 6.323], [4.324, 9.256, 3.495], [10.652, 4.355, 2.186], [1.018, 8.755, 2.662], [1.654, 10.359, 4.409], [2.934, 0.877, 6.579], [0.041, 2.208, 5.718], [8.259, 2.24, 5.908], [5.68, 1.048, 1.438], [7.517, 8.546, 0.635], [7.918, 5.636, 7.624], [9.907, 8.223, 6.106], [10.407, 10.519, 5.474], [5.737, 6.421, 1.261], [3.188, 2.005, 10.955], [1.712, 3.792, 0.7], [9.895, 1.643, 3.586], [4.419, 5.932, 4.021], [9.587, 9.824, 3.142], [10.488, 4.847, 10.419], [10.289, 9.173, 8.538]], "Ta": [[9.024, 1.36, 0.053], [7.065, 6.68, 11.068], [2.727, 9.875, 2.84], [9.708, 2.038, 7.135], [8.69, 4.533, 2.547], [3.43, 9.422, 10.148], [6.263, 5.033, 7.21], [10.969, 8.843, 4.379], [6.431, 10.552, 1.003], [9.39, 5.455, 9.066], [0.09, 3.236, 3.934], [0.832, 8.358, 0.716], [0.416, 7.957, 7.258], [6.396, 2.045, 5.42], [3.589, 3.749, 0.239], [4.542, 0.073, 6.965], [8.64, 0.366, 3.56]]}}, "structure_relaxed_by_dft": {"cubic_cell_side_angstrom": 11.029, "positions_angstrom": {"Al": [[0.342, 4.635, 0.467], [6.815, 3.396, 10.076], [5.807, 6.161, 3.097]], "Hf": [[3.667, 4.253, 4.704], [8.514, 9.814, 6.807], [5.753, 8.433, 8.014], [8.274, 8.188, 2.527], [3.382, 6.097, 8.261], [5.834, 9.327, 4.717], [8.834, 9.191, 10.077], [0.643, 10.634, 8.973], [5.975, 2.907, 2.374], [0.959, 0.398, 5.794], [1.78, 1.581, 0.976]], "O": [[4.858, 9.853, 0.254], [2.843, 0.234, 2.174], [1.279, 8.72, 9.76], [0.21, 1.111, 7.718], [2.679, 8.843, 0.875], [10.037, 10.932, 10.23], [10.816, 1.953, 0.538], [9.807, 7.105, 3.439], [0.971, 6.287, 0.451], [4.987, 10.207, 8.774], [5.579, 1.324, 7.172], [1.66, 6.736, 7.771], [8.119, 2.285, 10.106], [8.152, 3.087, 1.645], [7.395, 10.761, 5.28], [7.632, 4.94, 10.23], [1.736, 10.993, 10.733], [10.167, 6.498, 7.729], [5.11, 6.585, 7.321], [3.844, 4.582, 6.738], [8.374, 6.257, 1.599], [8.484, 0.319, 1.821], [9.52, 4.264, 4.247], [10.102, 8.636, 0.721], [2.746, 10.825, 8.55], [6.747, 9.814, 2.84], [7.606, 10.816, 10.633], [0.966, 7.491, 5.392], [4.988, 0.172, 5.071], [1.708, 4.425, 4.43], [3.694, 8.029, 9.095], [8.593, 0.63, 7.751], [1.095, 9.744, 7.008], [6.375, 3.64, 5.834], [7.565, 9.195, 8.529], [6.795, 7.504, 3.697], [6.904, 8.555, 6.268], [6.82, 4.675, 3.161], [5.708, 3.563, 0.375], [1.4, 2.239, 2.885], [4.884, 2.63, 4.219], [8.763, 7.084, 9.912], [9.307, 3.594, 7.855], [4.07, 3.936, 2.246], [3.565, 5.109, 9.947], [6.018, 7.244, 9.662], [7.043, 1.561, 3.541], [5.824, 3.678, 8.666], [4.462, 9.24, 6.457], [4.12, 8.933, 3.584], [10.638, 4.356, 2.047], [1.032, 8.306, 2.536], [1.277, 10.076, 4.22], [2.776, 1.003, 6.23], [0.155, 2.39, 5.589], [8.291, 2.028, 5.509], [5.751, 1.157, 1.37], [7.444, 8.515, 0.652], [7.584, 5.607, 7.623], [9.831, 8.513, 5.895], [9.92, 0.087, 5.562], [5.681, 6.361, 1.334], [3.51, 2.072, 10.997], [1.8, 3.707, 0.594], [10.011, 1.746, 3.399], [4.509, 5.882, 4.202], [9.418, 9.652, 3.497], [10.388, 4.67, 10.08], [10.131, 9.201, 8.371]], "Ta": [[9.103, 1.264, 0.261], [7.011, 6.606, 0.008], [2.612, 9.577, 2.784], [9.578, 1.986, 6.95], [8.738, 4.607, 2.582], [3.392, 9.659, 10.017], [5.975, 4.784, 7.213], [10.872, 8.408, 4.179], [6.418, 10.527, 1.059], [9.169, 5.393, 8.846], [0.256, 3.339, 3.871], [0.856, 8.084, 0.518], [0.314, 7.915, 7.172], [6.26, 1.706, 5.372], [3.741, 3.865, 0.353], [4.185, 0.027, 7.058], [8.744, 0.548, 3.866]]}}, "run_times": ["melt and quench on the learned potential PET-MAD-S 1.6 (with VASP's single points, to correct its pressure), 6 runs (97 to 103 atoms): 3,102 to 7,349 s each on 4 vCPUs (AMD EPYC, Intel Xeon).", "r²SCAN+rVV10 relaxation in VASP, 6 runs (97 to 103 atoms): 661 to 1,888 s each on 16 vCPUs (AMD EPYC, Intel Xeon).", "r²SCAN response to a field in VASP, 4 runs (97 to 103 atoms): 1,210 to 3,413 s each on 16 vCPUs (AMD EPYC, Intel Xeon).", "r²SCAN+rVV10 force constants in VASP, 4 runs (97 to 103 atoms): 514 to 1,191 s each on 16 vCPUs (AMD EPYC, Intel Xeon).", "r²SCAN+rVV10 elastic constants in VASP, 5 runs (97 to 103 atoms): 893 to 1,641 s each on 16 vCPUs (AMD EPYC, Intel Xeon).", "HSE06 levels in VASP, 4 runs (97 to 103 atoms): 217 to 284 s each on 16 vCPUs (AMD EPYC, Intel Xeon).", "r²SCAN optical spectrum in VASP, 4 runs (97 to 103 atoms): 466 to 1,206 s each on 16 vCPUs (AMD EPYC, Intel Xeon).", "r²SCAN+rVV10 elastic constants in VASP, with no result: 1,254 s on 16 vCPUs (AMD EPYC)."]}